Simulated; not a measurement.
{"formula": "AgInO2", "space_group": "R-3m", "property": "barrier to an ion's migration", "of": {"ion": "Ag", "charge": 1, "mechanism": "interstitial", "path": "the easiest"}, "method": {"name": "HSE06 in a supercell, on paths from nudged elastic bands in the learned potential PET-MAD", "program": "The DFT code, with UPET 0.3.1 and ASE 3.30 for the paths", "known_error": "In our tests on 21 barriers of charged defects in insulators, nearly all of them vacancies, HSE06 missed the measured one by 0.16 eV on average and was too low in 17, where r²SCAN missed by 0.13 eV."}, "notes": ["The barrier is the least energy, above the lowest form of one isolated interstitial, at which the hops that were found join into an endless path. The energy to make the interstitial, its binding to other defects, and zero-point motion are left out.", "The supercell has 64 atoms and repeats every 9.9 Å, with the crystal's lattice held. The interstitial is made by adding Ag⁺, against a uniform background charge, so no polaron goes with it. The lattice is r²SCAN's, and HSE06's own could give another barrier. The potential has no notion of charge, so its own energies may be those of another charge.", "The potential's own values and the hops' lengths come from structures that the learned potential PET-MAD relaxed and DFT didn't. The potential was trained on r²SCAN, and has no notion of charge.", "HSE06 samples the supercell's whole zone with a mesh of 4 k-points.", "Fixed settings of the search for hops, unless a run says otherwise: BFGS relaxes the defect's forms to 0.015 eV/Å or for 150 steps, whichever comes first. A band starts with 5 to 9 images between its ends, and has springs of 1 eV/Å² and the improved tangent. FIRE moves it to 0.3 eV/Å or for 25 steps, and then, with its top image climbing and looser limits for the others, to 0.04 eV/Å or for 80 steps. A band that passes a resting place is split there. A top image that hasn't settled is then moved on its own, by BFGS. A hop is given up if its ends relax to other places, if over 0.12 eV/Å is left on its top image, or if an atom jumps over 2.2 Å between images. In a larger cell BFGS relaxes each form and saddle to 0.01 eV/Å or for 110 steps, with a saddle kept from moving along its band. Any band still running 120 minutes into the search is stopped, and so is any relaxation at 180 minutes.", "Fixed settings of DFT's correction of a hop: it takes up to 10 quasi-Newton steps, which start from the potential's force constants and move no atom over 0.2 Å. They end once the next is predicted to change the energy by under 0.02 eV, or 0.06 after the last that is allowed, and that change is added. A saddle whose first forces reach 0.15 eV/Å (rms) is also tested by a step off it, if any step is left. HSE06 takes its own such steps after the semilocal functional's, from that one's geometry and force constants wherever it has settled the cell.", "The remaining notes are on the crystal's structure and ground state.", "r²SCAN puts Cu's and Ag's filled d levels too high, so such a compound's gap is typically 0.8 to 1.5 eV too narrow, and can close."], "caution": "Some of these results are doubtful; see the notes after them.", "values": {"barrier_eV": 0.02, "path_crosses_the_crystal": "in the ab plane", "hops_calculated_in_DFT": [{"between": "form A and form B", "length_Å": 1.27, "direction": "along ⟨1 −1 0⟩", "saddle_above_the_lowest_form_eV": 0.02}], "energy_above_the_lowest_form_eV": {"form A": 0.0, "form B": 0.02}, "by_the_learned_potential_alone": {"barrier_without_size_correction_eV": 0.03, "energies_along_the_limiting_hop_without_size_correction_eV": [0.0, 0.0, 0.01, 0.02, 0.02, 0.03, 0.03]}}, "structure": {"cell": {"a": 3.284, "c": 18.951}, "sites": [["Ag", "3a", 0, 0, 0], ["In", "3b", 0, 0, 0.5], ["O", "6c", 0, 0, 0.11]], "relaxed_in": "r²SCAN", "starting_structure": "a measured one from the Crystallography Open Database"}, "ground_state": {"method": "r²SCAN", "program": "dft", "energy_above_hull_meV_per_atom": 0, "magnetic_order": "none"}, "notes_on_the_results": {"notes": ["As the potential relaxes it in this supercell, without DFT, the interstitial can rest in several forms. Form A is at (0.00, 0.00, 0.31), with 3 O at 2.52 Å, 3 more O at 3.14 Å and 4 In at 3.35 to 3.50 Å. Form B, which is 0.03 eV higher, is a pair of Ag atoms 2.61 Å apart, in place of one on a site of Ag.", "For the interstitial, DFT's energy is that of a structure which the potential relaxed and DFT didn't, since DFT's forces on it were already small.", "The barrier isn't corrected for the strain between the defect and its periodic copies, which is often worth 0.1 eV. The potential's correction, from a cell of 256 atoms (16.4 Å), wasn't applied, since it would cancel over half of the barrier: it is −0.09 eV, on structures that the potential relaxed and DFT didn't.", "In the potential the limiting hop only rises, with no saddle, so its top is the interstitial at its upper end.", "For comparison, r²SCAN by the DFT code puts the limiting saddle −0.02 eV above the same form of the interstitial, in the same supercell, where HSE06 has 0.02. The semilocal functional's forces were already small for the interstitial and the saddle, which it left as the potential had relaxed them.", "On the interstitial as the potential had relaxed it, HSE06 found forces of 0.05 eV/Å (rms), so small that the gain from relaxing was only estimated. On the saddle as the potential had relaxed it, HSE06 found forces of 0.05 eV/Å (rms), and took 1 step, which moved atoms by up to 0.06 Å.", "In the supercell the potential has 0.03 eV for the saddle that limits its own easiest path, and on the same structures, with no atom moved, a second potential, PET-OMat, has −0.02 eV.", "The search follows a limited number of forms and hops, and can miss a lower path. Of 32 candidate hops, 17 were followed to a saddle, and 6 of those proved to be several hops in a row."]}, "run_times": {"this_property": ["HSE06 single point, 6 runs: from 6 s (4 atoms, 196 k-points) to 61 s (65 atoms, 4 k-points, charged cell) on 16 vCPUs (AMD EPYC), summing to 4.3 min.", "r²SCAN single point, 4 runs: from 4 s (4 atoms, 196 k-points) to 35 s (65 atoms, 4 k-points, charged cell) on 4 vCPUs (AMD EPYC), summing to 97 s.", "The learned potential PET-MAD, relaxations and nudged elastic bands for an interstitial's hops (65 atoms, at least 17 paths, minima and saddles relaxed again with 257 atoms): 99 min on 16 vCPUs (AMD EPYC).", "The learned potential PET-MAD, finite-difference Hessian to precondition DFT's steps, 3 runs (65 atoms): 35 to 41 s each on 4 vCPUs (Intel Xeon), summing to 1.9 min.", "Together these used 28 vCPU-hours."]}}